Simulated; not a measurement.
{"formula": "MgMn2B6", "space_group": "Immm", "property": "magnetic moments under pressure", "method": {"name": "r²SCAN, from cells of slightly less and more volume with the shape and atoms relaxed, at 0 K", "program": "dft", "known_error": "In our tests of r²SCAN on three strongly magnetic metals, the net moment's fall with pressure was within 12% of the measured one in two of them, but three times too small in YFe₂, and in 29 crystals whose d ln m/d ln V was 1 or more, another meta-GGA found no magnetic order in half, and typically differed by a factor of two in the rest."}, "notes": ["The remaining notes are on the crystal's structure and ground state.", "r²SCAN can give a metal moments that are too large, or that the real one lacks, and can choose the wrong order."], "values": {"log_moment_slope_with_log_volume": 2.14, "hydrostatic_bulk_modulus_GPa": 175}, "structure": {"cell": {"a": 2.998, "b": 6.515, "c": 8.163}, "sites": [["Mg", "2a", 0, 0, 0], ["Mn", "4j", 0.5, 0, 0.3404], ["B", "4h", 0, 0.14, 0.5], ["B", "8l", 0, 0.2367, 0.3047]], "relaxed_in": "r²SCAN", "starting_structure": "a calculated one from the Alexandria database"}, "ground_state": {"method": "r²SCAN", "program": "dft", "energy_above_hull_meV_per_atom": 71, "magnetic_order": "antiferromagnetic"}, "notes_on_the_results": {"notes": ["With 2% less and more volume (steps of 0.02 in ln V), and the shape and atoms relaxed, in the same magnetic order, the pressure changes by +3.62 and −3.38 GPa, which is a bulk modulus of 175 GPa. Each 1% of volume changes a by 0.34%, b by 0.58% and c by 0.08%.", "The integral of the spin density's size, which is 0.54 μB per atom, changes by −4.30% when squeezed and by +4.25% when stretched, so d ln m/d ln V is 2.14."]}, "run_times": {"this_property": ["r²SCAN relaxation in a fixed cell, 8 runs (18 atoms, 560 k-points, spin-polarised): from 13 s (1 step) to 28 s (2 steps) on 16 vCPUs, summing to 2.5 min."]}}